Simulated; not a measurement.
{"material": "amorphous Tb₀.₈Si₀.₂O₀.₉₇N₀.₄₂ on monolayer MoS₂", "family": "amorphous insulators on monolayer channels", "design": {"channel": "MoS2", "host": "Tb", "guest": "Si", "share": 0.2, "nitrogen": 0.3}, "what": "one periodic stack of amorphous Tb₀.₈Si₀.₂O₀.₉₇N₀.₄₂ and monolayer MoS₂, with two interfaces", "formula": "Mo12Tb40H8N22O51S24Si10", "method": "A stack is periodic, with one perfect trigonal prismatic sheet of 12 formula units between the two faces of a film of the insulator. The film was melted and quenched alone by the learned potential PET-MAD, with every mass set to 25 u, and four hydrogens on each face, which extra anions balance (two H₂O in an oxide). Restraints kept it within 21 Å, the anions apart, and each hydrogen on an anion near its face. That potential, with D3's dispersion, laid the sheet on the film and set the stack's height. Then r²SCAN+rVV10 relaxed its atoms for up to about eight steps at Γ, and r²SCAN at one other k-point lined up the sheet and the film's middle by the potentials at their atoms. The insulator's edges are medians over 6 cells of the glass alone, which PET-MAD quenched and r²SCAN relaxed. They are from PBE0 with 1/ε∞ of exact exchange, in one snapshot of PET-MAD's zero-point and 300 K vibrations. The sheet is cut from the 2H crystal, as r²SCAN+rVV10 relaxes that. Its edges are the free sheet's in HSE06, each moved as spin–orbit coupling moves r²SCAN's. The code is our DFT code, but for the crystal, the spin–orbit shifts and the glass's ε∞, which are VASP's.", "check_against_measurements": {"summary": "This method failed its check, against 20 barriers for holes by photoemission on MoS₂ and WS₂ of one or more layers. A change of insulator was 1.31 eV off (root mean square), where 0.5 was allowed and predicting no change gives 1.28. The values were 1.0 eV off, and the worst, one each of TiO₂ and ZnO, 2.5 eV. Three changes of channel on silica were 0.95 eV off, against 0.57. Six conduction edges by internal photoemission were from 0.4 eV too low to 1.4 eV too high. These figures are from before hydrogen was tethered to the anions in the melt. The channel's gap, which the barrier for electrons subtracts, is unchecked, as are the density, the permittivity and the bonds.", "properties": {}}, "known_limit": "Where our DFT code holds a lanthanide's 4f shell in the core, it uses pslibrary's PAW files with an added f projector. That projector was set by agreement with VASP, so a repeat in VASP isn't wholly independent.", "caveats": ["The barriers rest on the dipoles of the film's faces, which the potential and the assumed amount of hydrogen set, and the standard errors leave that out. The potential feels no long-range field, and nothing keeps a film unpolarised. So a stack's barriers are for the film's middle, between faces whose own can differ by 2 eV. An insulator that is grown on a sheet may meet it quite differently, and its screening of the sheet's gap isn't included.", "A stack has a gap if r²SCAN gives it over 0.3 eV at its one k-point. The others are averaged in, and the mean is unsound if they are the majority.", "The learned potential treated Tb as Y. DFT has Tb with its 4f shell in the core, so the edges leave out any 4f levels.", "By our own rule, a cell is partly crystallised if its cations' strongest Bragg peak is over half a perfect crystal's. Glassy ones have 0.15 to 0.4 of it, and some lie between.", "The hybrid's gaps of these glasses can miss those of real films by about 2 eV either way. Silica's is 9.9 eV against a measured 8.9 (Afanas'ev and Stesmans, 2000).", "The quick quench leaves defects in some films, such as molecules of water, or silicon with under four anions."], "this_stack": {"electron_barrier_ev": null, "hole_barrier_ev": null, "r2scan_gap_at_one_k_point_ev": 0.131}, "mean_of_all_stacks": {"electron_barrier_ev": null, "hole_barrier_ev": null, "percent_with_a_gap": 25.0}, "partly_crystallised": false, "strongest_bragg_peak_of_the_cations": 0.335, "closest_pair_across_without_hydrogen": {"atoms": "S–O", "angstrom": 2.57}, "hydrogens_on_no_anion": 0, "oxygens_with_two_or_more_hydrogens": 0, "silicons_with_under_four_anions": 0, "quench_ps": 14.4, "structure_from_learned_potential": {"lattice_angstrom": [[11.0, 0.0, 0.0], [-5.5, 9.526, 0.0], [0.0, 0.0, 25.602]], "sites_fractional": [["Mo", 0.1925, 0.6795, 0.0614], ["S", 0.8627, 0.3462, 0.0016], ["S", 0.8598, 0.3446, 0.1226], ["Mo", 0.3588, 0.0115, 0.0612], ["S", 0.0268, 0.6788, 0.0009], ["S", 0.0274, 0.68, 0.1225], ["Mo", 0.1914, 0.178, 0.0613], ["S", 0.8612, 0.8462, 0.9996], ["S", 0.8579, 0.8451, 0.1209], ["Mo", 0.359, 0.5122, 0.0603], ["S", 0.0265, 0.1803, 0.0003], ["S", 0.0247, 0.1765, 0.1222], ["Mo", 0.5257, 0.8482, 0.0586], ["S", 0.1894, 0.5107, 0.001], ["S", 0.1941, 0.5133, 0.1223], ["Mo", 0.5254, 0.3434, 0.0612], ["S", 0.1931, 0.0122, 0.001], ["S", 0.1924, 0.0124, 0.1222], ["Mo", 0.6945, 0.6796, 0.0589], ["S", 0.3587, 0.3442, 0.0006], ["S", 0.3594, 0.3461, 0.1215], ["Mo", 0.86, 0.0124, 0.0603], ["S", 0.5241, 0.6791, 0.9988], ["S", 0.5307, 0.6846, 0.117], ["Mo", 0.693, 0.1784, 0.0609], ["S", 0.3558, 0.8452, 0.9993], ["S", 0.3605, 0.8457, 0.1213], ["Mo", 0.8617, 0.5122, 0.062], ["S", 0.5255, 0.1773, 0.0004], ["S", 0.5258, 0.1779, 0.122], ["Mo", 0.0262, 0.8455, 0.0613], ["S", 0.6947, 0.5084, 0.0005], ["S", 0.6921, 0.5129, 0.1216], ["Mo", 0.0262, 0.3439, 0.0623], ["S", 0.6944, 0.0144, 0.9989], ["S", 0.6919, 0.0105, 0.1209], ["O", 0.2287, 0.3536, 0.8245], ["O", 0.7275, 0.2121, 0.7212], ["Tb", 0.373, 0.1185, 0.8256], ["O", 0.463, 0.3139, 0.8813], ["N", 0.6001, 0.8665, 0.3646], ["O", 0.983, 0.6919, 0.4015], ["N", 0.0344, 0.4806, 0.2967], ["Tb", 0.2392, 0.5331, 0.2489], ["O", 0.1202, 0.2864, 0.2546], ["Tb", 0.8339, 0.781, 0.5533], ["Tb", 0.4075, 0.6198, 0.3904], ["N", 0.5064, 0.0418, 0.7869], ["Tb", 0.5875, 0.8516, 0.6229], ["Si", 0.0255, 0.3766, 0.6189], ["Tb", 0.4103, 0.2517, 0.3925], ["Tb", 0.0423, 0.1364, 0.8164], ["O", 0.729, 0.4684, 0.79], ["Tb", 0.8599, 0.4628, 0.5226], ["Tb", 0.8917, 0.486, 0.7385], ["O", 0.2402, 0.5954, 0.8741], ["N", 0.8147, 0.0521, 0.8008], ["N", 0.7973, 0.9758, 0.2815], ["Tb", 0.9136, 0.2378, 0.2828], ["Tb", 0.7216, 0.9125, 0.4553], ["Tb", 0.0068, 0.4695, 0.8787], ["Tb", 0.7088, 0.4709, 0.8733], ["Tb", 0.3851, 0.4714, 0.622], ["O", 0.1993, 0.9599, 0.2986], ["O", 0.1457, 0.3337, 0.6035], ["Tb", 0.2709, 0.8628, 0.7475], ["N", 0.8771, 0.9302, 0.3894], ["Tb", 0.8514, 0.0797, 0.7092], ["Tb", 0.9896, 0.8593, 0.6934], ["O", 0.3498, 0.4273, 0.7039], ["O", 0.072, 0.4759, 0.6737], ["Si", 0.0617, 0.7484, 0.4592], ["O", 0.6634, 0.2588, 0.5452], ["O", 0.3881, 0.7825, 0.2582], ["Si", 0.2388, 0.0469, 0.4942], ["N", 0.0391, 0.4885, 0.5697], ["O", 0.1475, 0.0003, 0.5476], ["Tb", 0.1806, 0.6674, 0.6249], ["O", 0.1383, 0.0595, 0.649], ["O", 0.7308, 0.3947, 0.3519], ["O", 0.6144, 0.6089, 0.6451], ["O", 0.6303, 0.6152, 0.8975], ["N", 0.5141, 0.4861, 0.3828], ["Tb", 0.5709, 0.7596, 0.2707], ["O", 0.1587, 0.6813, 0.4746], ["O", 0.4203, 0.272, 0.6045], ["O", 0.3696, 0.6669, 0.6174], ["Tb", 0.6665, 0.2373, 0.6374], ["Tb", 0.5727, 0.4797, 0.7372], ["N", 0.4462, 0.3107, 0.2966], ["Tb", 0.045, 0.1893, 0.4216], ["O", 0.7769, 0.3177, 0.8863], ["O", 0.725, 0.2364, 0.2443], ["Si", 0.5659, 0.0655, 0.7258], ["N", 0.1677, 0.0149, 0.7747], ["O", 0.8911, 0.7068, 0.6254], ["O", 0.613, 0.0497, 0.4779], ["Si", 0.778, 0.9764, 0.3499], ["O", 0.603, 0.3511, 0.4517], ["Tb", 0.2272, 0.5257, 0.5043], ["O", 0.0252, 0.7167, 0.7485], ["Tb", 0.2257, 0.1725, 0.278], ["N", 0.975, 0.3939, 0.7965], ["O", 0.071, 0.2149, 0.7323], ["Tb", 0.6707, 0.3942, 0.2747], ["O", 0.204, 0.848, 0.6621], ["O", 0.2848, 0.203, 0.473], ["Tb", 0.7464, 0.2025, 0.8149], ["N", 0.5258, 0.0067, 0.5893], ["Tb", 0.185, 0.4485, 0.7571], ["O", 0.9307, 0.059, 0.4973], ["Si", 0.7327, 0.5639, 0.63], ["O", 0.9335, 0.6926, 0.5004], ["O", 0.1804, 0.1536, 0.3641], ["N", 0.4437, 0.7243, 0.4725], ["N", 0.8501, 0.1586, 0.3688], ["O", 0.8782, 0.2315, 0.6277], ["N", 0.4225, 0.5028, 0.5313], ["O", 0.6405, 0.7933, 0.5451], ["O", 0.4657, 0.0758, 0.3848], ["N", 0.5963, 0.938, 0.703], ["O", 0.3029, 0.6903, 0.7763], ["N", 0.7283, 0.4464, 0.6711], ["Tb", 0.3701, 0.9086, 0.316], ["N", 0.1762, 0.4322, 0.4263], ["Tb", 0.3836, 0.8827, 0.4428], ["Tb", 0.4973, 0.3489, 0.5255], ["O", 0.4838, 0.785, 0.8536], ["O", 0.44, 0.275, 0.766], ["Tb", 0.7259, 0.5526, 0.4111], ["O", 0.4472, 0.598, 0.2075], ["N", 0.2536, 0.8526, 0.8422], ["O", 0.8836, 0.4119, 0.4448], ["O", 0.2784, 0.7453, 0.3749], ["Tb", 0.0295, 0.1078, 0.5811], ["O", 0.6729, 0.6792, 0.4713], ["N", 0.017, 0.9783, 0.8833], ["Tb", 0.6221, 0.8399, 0.7823], ["O", 0.8201, 0.8674, 0.7278], ["Tb", 0.4168, 0.5376, 0.8611], ["Si", 0.5618, 0.0892, 0.5328], ["Si", 0.5327, 0.6609, 0.5064], ["O", 0.71, 0.5278, 0.5653], ["O", 0.8448, 0.943, 0.6142], ["Tb", 0.7029, 0.2257, 0.4074], ["Tb", 0.0635, 0.915, 0.3677], ["O", 0.3985, 0.0682, 0.5133], ["O", 0.6454, 0.5841, 0.2858], ["Si", 0.3215, 0.7444, 0.8411], ["Tb", 0.0615, 0.5272, 0.3863], ["Tb", 0.3194, 0.0407, 0.6141], ["O", 0.538, 0.6087, 0.7909], ["Tb", 0.0378, 0.8081, 0.8326], ["O", 0.9342, 0.6154, 0.8775], ["O", 0.4653, 0.0985, 0.6851], ["Si", 0.4906, 0.4806, 0.3166], ["N", 0.1733, 0.9223, 0.4478], ["Tb", 0.2571, 0.1965, 0.7163], ["N", 0.3872, 0.5508, 0.3077], ["H", 0.9995, 0.548, 0.2861], ["H", 0.6943, 0.1882, 0.2113], ["H", 0.87, 0.9523, 0.2675], ["H", 0.4742, 0.5282, 0.2018], ["H", 0.0864, 0.004, 0.9134], ["H", 0.4411, 0.2948, 0.918], ["H", 0.9242, 0.9483, 0.9019], ["H", 0.6737, 0.7025, 0.9162]]}, "structure_after_r2scan": {"lattice_angstrom": [[11.0, 0.0, 0.0], [-5.5, 9.526, 0.0], [0.0, 0.0, 25.602]], "sites_fractional": [["Mo", 0.2272, 0.7464, 0.0648], ["S", 0.8963, 0.4142, 0.0032], ["S", 0.8938, 0.4108, 0.1255], ["Mo", 0.393, 0.0788, 0.064], ["S", 0.0603, 0.745, 0.0037], ["S", 0.0609, 0.746, 0.1262], ["Mo", 0.2253, 0.2444, 0.0637], ["S", 0.8923, 0.9102, 0.0039], ["S", 0.8925, 0.9123, 0.1253], ["Mo", 0.395, 0.5799, 0.0639], ["S", 0.0594, 0.2454, 0.0024], ["S", 0.0584, 0.2433, 0.1248], ["Mo", 0.5601, 0.9142, 0.0625], ["S", 0.2271, 0.5797, 0.0038], ["S", 0.2286, 0.5786, 0.1256], ["Mo", 0.56, 0.4117, 0.064], ["S", 0.2257, 0.0774, 0.0032], ["S", 0.2269, 0.0795, 0.1257], ["Mo", 0.7259, 0.7449, 0.0645], ["S", 0.3925, 0.4117, 0.0031], ["S", 0.3918, 0.4106, 0.1241], ["Mo", 0.8926, 0.0786, 0.0636], ["S", 0.561, 0.7468, 0.0026], ["S", 0.5605, 0.7505, 0.1235], ["Mo", 0.7278, 0.2463, 0.0634], ["S", 0.3909, 0.9118, 0.0024], ["S", 0.3952, 0.9139, 0.1249], ["Mo", 0.8948, 0.579, 0.0653], ["S", 0.5601, 0.2453, 0.0028], ["S", 0.5607, 0.2453, 0.1248], ["Mo", 0.0597, 0.9113, 0.0648], ["S", 0.7295, 0.5783, 0.0043], ["S", 0.7254, 0.5777, 0.126], ["Mo", 0.0606, 0.4115, 0.0645], ["S", 0.7278, 0.0806, 0.0017], ["S", 0.726, 0.0788, 0.1242], ["O", 0.2094, 0.3246, 0.8198], ["O", 0.7078, 0.1855, 0.72], ["Tb", 0.3503, 0.0986, 0.8248], ["O", 0.4295, 0.2954, 0.8816], ["N", 0.6261, 0.9203, 0.3631], ["O", 0.9817, 0.6645, 0.3957], ["N", 0.0421, 0.4775, 0.2864], ["Tb", 0.268, 0.5346, 0.2458], ["O", 0.1496, 0.2906, 0.2486], ["Tb", 0.8348, 0.7727, 0.5424], ["Tb", 0.3663, 0.5668, 0.3916], ["N", 0.4837, 0.0193, 0.7866], ["Tb", 0.5686, 0.8258, 0.6215], ["Si", 0.0101, 0.3551, 0.6176], ["Tb", 0.405, 0.2304, 0.3937], ["Tb", 0.0214, 0.1103, 0.8131], ["O", 0.7106, 0.4356, 0.7847], ["Tb", 0.8379, 0.4339, 0.5234], ["Tb", 0.8775, 0.466, 0.7339], ["O", 0.2109, 0.5606, 0.8736], ["N", 0.7908, 0.0318, 0.8025], ["N", 0.82, 0.9842, 0.28], ["Tb", 0.9385, 0.243, 0.2738], ["Tb", 0.7063, 0.8873, 0.4498], ["Tb", 0.9757, 0.4596, 0.8768], ["Tb", 0.6745, 0.4594, 0.8652], ["Tb", 0.3701, 0.4497, 0.6204], ["O", 0.2063, 0.9498, 0.2955], ["O", 0.1301, 0.3113, 0.6025], ["Tb", 0.2547, 0.8394, 0.7466], ["N", 0.8856, 0.938, 0.3874], ["Tb", 0.8265, 0.0515, 0.706], ["Tb", 0.9689, 0.8387, 0.6909], ["O", 0.3363, 0.413, 0.7043], ["O", 0.0588, 0.4562, 0.6719], ["Si", 0.0539, 0.7227, 0.4541], ["O", 0.6421, 0.2325, 0.5459], ["O", 0.4119, 0.7786, 0.2556], ["Si", 0.2192, 0.0184, 0.4929], ["N", 0.0232, 0.4638, 0.5676], ["O", 0.1276, 0.9671, 0.5464], ["Tb", 0.1622, 0.6478, 0.6217], ["O", 0.1221, 0.037, 0.6475], ["O", 0.7485, 0.3803, 0.3537], ["O", 0.5976, 0.5886, 0.6453], ["O", 0.5791, 0.5717, 0.9136], ["N", 0.51, 0.4665, 0.386], ["Tb", 0.5946, 0.7628, 0.2762], ["O", 0.1601, 0.6706, 0.4743], ["O", 0.4014, 0.2501, 0.6048], ["O", 0.3479, 0.6404, 0.6105], ["Tb", 0.6472, 0.2157, 0.6371], ["Tb", 0.5593, 0.4646, 0.7349], ["N", 0.4669, 0.3084, 0.2963], ["Tb", 0.0511, 0.1664, 0.4227], ["O", 0.7436, 0.3074, 0.8851], ["O", 0.7292, 0.2236, 0.2442], ["Si", 0.5451, 0.0393, 0.7256], ["N", 0.1525, 0.9951, 0.7726], ["O", 0.8743, 0.6943, 0.6194], ["O", 0.6021, 0.0285, 0.4778], ["Si", 0.8038, 0.0039, 0.3477], ["O", 0.5906, 0.3191, 0.4513], ["Tb", 0.2147, 0.5071, 0.5065], ["O", 0.0057, 0.6951, 0.7462], ["Tb", 0.2439, 0.168, 0.2769], ["N", 0.9536, 0.3749, 0.7967], ["O", 0.0492, 0.19, 0.7293], ["Tb", 0.6989, 0.3959, 0.2768], ["O", 0.1841, 0.8259, 0.6619], ["O", 0.2607, 0.1751, 0.4722], ["Tb", 0.7238, 0.1872, 0.8137], ["N", 0.5025, 0.9775, 0.5875], ["Tb", 0.1622, 0.4241, 0.7553], ["O", 0.9067, 0.0012, 0.5023], ["Si", 0.7178, 0.5499, 0.6254], ["O", 0.9174, 0.6595, 0.4925], ["O", 0.1822, 0.1389, 0.3611], ["N", 0.4459, 0.7061, 0.4663], ["N", 0.8906, 0.1897, 0.3624], ["O", 0.8622, 0.2118, 0.6272], ["N", 0.4094, 0.481, 0.5277], ["O", 0.6292, 0.7655, 0.5458], ["O", 0.4535, 0.0568, 0.3839], ["N", 0.5717, 0.9079, 0.704], ["O", 0.2881, 0.663, 0.7766], ["N", 0.7187, 0.4321, 0.6661], ["Tb", 0.3805, 0.9001, 0.3148], ["N", 0.1594, 0.4078, 0.4277], ["Tb", 0.3745, 0.8592, 0.4409], ["Tb", 0.4802, 0.3229, 0.5247], ["O", 0.4572, 0.7501, 0.8557], ["O", 0.4251, 0.2586, 0.7662], ["Tb", 0.724, 0.5251, 0.4142], ["O", 0.4961, 0.6034, 0.2077], ["N", 0.2244, 0.8165, 0.8412], ["O", 0.8623, 0.3793, 0.4465], ["O", 0.2882, 0.7309, 0.3706], ["Tb", 0.0089, 0.0827, 0.5845], ["O", 0.6728, 0.6635, 0.4705], ["N", 0.0108, 0.9657, 0.8834], ["Tb", 0.6044, 0.8165, 0.7847], ["O", 0.8067, 0.8448, 0.7362], ["Tb", 0.3872, 0.5033, 0.8617], ["Si", 0.5437, 0.0641, 0.5316], ["Si", 0.5265, 0.6392, 0.5041], ["O", 0.6896, 0.507, 0.5617], ["O", 0.8268, 0.9312, 0.6254], ["Tb", 0.6894, 0.1866, 0.403], ["Tb", 0.0568, 0.8951, 0.3622], ["O", 0.3818, 0.0465, 0.511], ["O", 0.6711, 0.5842, 0.2959], ["Si", 0.2962, 0.7116, 0.8413], ["Tb", 0.0164, 0.4653, 0.3821], ["Tb", 0.3019, 0.0153, 0.6126], ["O", 0.5504, 0.584, 0.8017], ["Tb", 0.0157, 0.7896, 0.8281], ["O", 0.8978, 0.6032, 0.8765], ["O", 0.447, 0.0746, 0.6845], ["Si", 0.5079, 0.4746, 0.3196], ["N", 0.1552, 0.8992, 0.4443], ["Tb", 0.2424, 0.1779, 0.7142], ["N", 0.4083, 0.5483, 0.307], ["H", 0.0571, 0.5777, 0.2853], ["H", 0.683, 0.1548, 0.2171], ["H", 0.8949, 0.9607, 0.2684], ["H", 0.5185, 0.5297, 0.212], ["H", 0.0748, 0.9745, 0.9137], ["H", 0.4206, 0.2825, 0.919], ["H", 0.9179, 0.9396, 0.9011], ["H", 0.6271, 0.672, 0.9177]]}, "definitions": "The barrier for holes is the channel's valence edge less the insulator's, and that for electrons is the insulator's conduction edge less the channel's. By our own rule, the glass's valence edge passes over one filled level for every 20 anions, which in oxides usually puts it 0.2 to 0.7 eV under the highest, and with nitrogen can put it further. Its conduction edge passes over up to as many empty levels that are spread over fewer than ten atoms.", "notes_on_the_results": {"why_null": "Most of this design's stacks have no gap, so charge can cross their interfaces and pin the line-up. The mean barriers are left null, as are those of each stack with no gap."}, "run_times": ["r²SCAN and HSE06 on the channel in our DFT code, 2 runs (3 to 12 atoms): 8 to 30 s each on 16 vCPUs (AMD EPYC, Intel Xeon).", "melt, quench and vibrations of the glass with PET-MAD, 6 runs (103 atoms): 1,959 to 2,384 s each on 4 vCPUs (AMD EPYC).", "r²SCAN relaxation of the glass in our DFT code, 6 runs (103 atoms): 159 to 910 s each on 16 vCPUs (AMD EPYC, Intel Xeon).", "levels of the glass in our DFT code, once with HSE06 and twice with dielectric-dependent PBE0, 6 runs (103 atoms): 219 to 368 s each on 16 vCPUs (AMD EPYC).", "melt and quench of the film with PET-MAD, 16 runs (131 atoms): 889 to 2,569 s each on 4 vCPUs (AMD EPYC, Intel Xeon).", "relaxation of the sheet on the film with PET-MAD and D3, 16 runs (167 atoms): 389 to 765 s each on 4 vCPUs (AMD EPYC).", "r²SCAN+rVV10 relaxation of the stack in our DFT code, 16 runs (167 atoms): 89 to 169 s each on 16 vCPUs (AMD EPYC, Intel Xeon)."]}